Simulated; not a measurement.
{"formula": "Ca3V2Cu2P4", "space_group": "P-3m1", "property": "magnetic ordering temperature, exchange couplings and magnons", "method": {"name": "r²SCAN linear response, with a classical Monte Carlo", "program": "The DFT code and UppASD 6.0.2"}, "notes": ["The spins are turned slightly, with all the electrons free to relax, and the energy is mapped on E = −Σ J e·e over pairs of unit vectors, so a positive J favours parallel spins.", "The Curie–Weiss temperature is much rougher than an ordering temperature, and can have the wrong sign where couplings compete.", "A coupling's neighbours are the number of such pairs that an atom of its first site has, on average."], "caution": "Some of these results are doubtful; see the notes after them.", "structure": {"cell": {"a": 3.944, "c": 15.04}, "sites": [["Ca", "1a", 0, 0, 0], ["Ca", "2c", 0, 0, 0.2679], ["V", "2d", "1/3", "2/3", 0.4477], ["Cu", "2d", "1/3", "2/3", 0.8653], ["P", "2d", "1/3", "2/3", 0.1328], ["P", "2d", "1/3", "2/3", 0.6096]], "relaxed_in": "r²SCAN", "starting_structure": "a calculated one from the Open Quantum Materials Database"}, "values": {"neel_temperature_K": 548, "mean_field_temperature_K": 1160, "curie_weiss_temperature_K": -1330, "model_keeps_the_order": true, "magnon_bandwidth_meV": 339, "mean_spins_with_what_they_induce_μB": {"V": 1.76}, "chief_couplings": [{"pair": "V–V", "distance_Å": 2.77, "neighbours": 3, "spins": "opposed", "J_meV": -86.0}, {"pair": "V–V", "distance_Å": 3.94, "neighbours": 6, "spins": "parallel", "J_meV": -4.0}, {"pair": "V–V", "distance_Å": 4.82, "neighbours": 3, "spins": "opposed", "J_meV": -18.3}, {"pair": "V–V", "distance_Å": 6.23, "neighbours": 6, "spins": "opposed", "J_meV": -1.3}, {"pair": "V–V", "distance_Å": 8.36, "neighbours": 6, "spins": "opposed", "J_meV": -2.0}, {"pair": "V–V", "distance_Å": 13.66, "neighbours": 6, "spins": "parallel", "J_meV": -1.1}, {"pair": "V–V", "distance_Å": 13.66, "neighbours": 3, "spins": "parallel", "J_meV": 0.0}]}, "ground_state": {"method": "r²SCAN", "program": "dft", "energy_above_hull_meV_per_atom": 54, "magnetic_order": "antiferromagnetic"}, "notes_on_the_results": {"notes": ["The state that began with all its spins parallel has lost its moments, and lies 95 meV per spin above this order in r²SCAN, which is far less than parallel spins do in the model. So its spins don't follow the model, and none of these values can be relied on.", "In this calculation it is a metal.", "All of one atom's couplings add up to: V +300 meV. In such a sum each counts as positive where it favours this order. The model fades them out between 12 and 24 Å, and each sum is of the faded ones, though the chief couplings are given whole. In the model, parallel spins lie 321 meV per spin above this order, with the structure held.", "This order isn't quite stable in the model, but cooling it in UppASD finds nothing that is lower by a thousandth of its energy.", "In one direction its order has next to no stiffness, since its layers or chains are hardly coupled or since couplings cancel, and a lone layer or chain of such spins never quite orders. So the Monte Carlo's figure is only an estimate: the temperature at which the order spreads across the finite sample that was simulated, or across one of its layers. Whether and where the real crystal orders would depend on its anisotropy and on quantum fluctuations, which are left out.", "The magnons are from linear spin-wave theory without anisotropy, and a softer mode lies below the long waves, so no speed is given for them. The higher magnons would be broadened by the electrons' spin flips.", "The response is on a k-mesh of 338 points, with a smearing of 0.1 eV.", "A metal's distant couplings converge slowly. In our test on 142 metals of up to 16 atoms, by the force theorem, a k-mesh 1.5 times as fine, with the couplings faded out by 36 Å, changed the mean-field temperature by a median 1%. It changed those stiffnesses and magnon speeds that we would give as values by a median 3%, and one in ten by over 14%, and it reversed the order's stability against small turns in 9 of the metals.", "The remaining notes are on the crystal's structure and ground state.", "Only some starts reach its moments, and DFT often gives such a metal moments that the real one lacks, so this one's may not be real."]}, "run_times": {"this_property": ["r²SCAN single point (22 atoms, 49 k-points, spin-polarised, light settings): 36 s on 4 vCPUs (Intel Xeon).", "r²SCAN single point with exchange couplings (22 atoms, 338 k-points, spin-polarised): 6.7 min on 16 vCPUs (Intel Xeon).", "UppASD, classical Heisenberg Monte Carlo temperature scan with the model's ground state and spin waves (4 spins and 1,216 couplings per cell, supercells of some thousands of spins): 10 min on 2 vCPUs (AMD EPYC).", "Together these used 2.2 vCPU-hours."]}}